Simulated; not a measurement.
{"formula": "La3Ni2Si2N3", "space_group": "I4/mmm", "property": "orbital make-up of the electronic states", "method": {"name": "r²SCAN, with Löwdin's projections of the states", "program": "our DFT code", "known_error": "In our tests on 61 crystals, our DFT code and VASP agreed within 0.05 eV on a centre and 1 point on a share nine times in ten, but another choice of orbitals often changes a share by 10 to 60% of itself, and typically moves a centre by 0.1 eV, or by 0.3 for an early metal's d and 0.7 for a metal's p."}, "notes": ["Our DFT code projects the states on free atoms' orbitals, made orthogonal by Löwdin's method, and our own script averages over energy, so counts and shares are approximate.", "A shell's centre is the mean energy of the middle 80% of its filled states, over all its element's atoms, and its marks are the means around their 10% and 90% points. Its count includes its share of the bonds, so a formally empty shell has one too.", "What a shell has below the lowest energy that is counted, as in the 2s bands of N, O and F, is left out, so its count can be short.", "Energies are from the Fermi level, and states are counted down to −12 eV. A shell may have gaps between its marks, so its centre is a mean and needn't be a level. Weight in a distant band can pull a mark far out, and the centre too.", "Densities of states are of both spins, and are converged to about 5%, except beside narrow peaks and in dips. Those at the Fermi level are averaged over about 0.1 eV, so beside a steep edge they take in its tail.", "The rest of the states lies in shells that aren't named, such as most elements' outer s, or in no orbital, as between the atoms. Most metals' empty p shells aren't projected on, so their neighbours' counts and shares take in part of that weight.", "The d shell of La is wide enough to take in part of the neighbours' states, so its weight in the filled states and at the Fermi level can be too high.", "The f shell of La is empty in the free atom, so its count is mixed in from other states, and its weight in the filled states and at the Fermi level depends much on the projection."], "values": {"filled_shells": {"La 5d": {"electrons_per_atom": 1.6, "centre_eV": -2.79, "lower_mark_eV": -5.6, "upper_mark_eV": -0.6}, "La 4f": {"electrons_per_atom": 0.2, "centre_eV": -2.27, "lower_mark_eV": -4.7, "upper_mark_eV": -0.5}, "Ni 3d": {"electrons_per_atom": 8.9, "centre_eV": -2.44, "lower_mark_eV": -4.0, "upper_mark_eV": -1.2}, "Si 3p": {"electrons_per_atom": 2.5, "centre_eV": -3.89, "lower_mark_eV": -6.4, "upper_mark_eV": -1.0}, "N 2p": {"electrons_per_atom": 4.0, "centre_eV": -3.04, "lower_mark_eV": -5.0, "upper_mark_eV": -1.6}}, "states_at_the_fermi_level_per_eV_per_atom": 0.37, "mean_states_per_eV_per_atom_in_ranges_from_the_fermi_level": {"−1.5 to 0 eV": 0.35, "−0.3 to 0 eV": 0.44, "0 to 0.3 eV": 0.36, "0 to 1.5 eV": 0.27}, "shares_at_the_fermi_level_percent": {"Ni 3d": 39, "La 5d": 26, "Si 3p": 16, "N 2p": 7, "La 4f": 5, "the rest": 7}, "states_at_the_fermi_level_per_eV_per_atom_of_its_element": {"La 5d": 0.32, "La 4f": 0.056, "Ni 3d": 0.74, "Si 3p": 0.3, "N 2p": 0.086}}, "structure": {"cell": {"a": 3.806, "c": 22.01}, "sites": [["La", "2a", 0, 0, 0], ["La", "4e", 0, 0, 0.3807], ["Ni", "4d", 0, 0.5, 0.25], ["Si", "4e", 0, 0, 0.1935], ["N", "2b", 0, 0, 0.5], ["N", "4e", 0, 0, 0.1134]], "relaxed_in": "r²SCAN", "starting_structure": "a calculated one from the Open Quantum Materials Database"}, "ground_state": {"method": "r²SCAN", "program": "our DFT code", "energy_above_hull_meV_per_atom": 0, "magnetic_order": "none"}, "notes_on_the_results": {"notes": ["Within 1.5 eV of the Fermi level the density of states, per eV and atom and averaged over about 0.1 eV, is highest (0.70) at the lower end of that range. Within 1.5 eV of the Fermi level it is lowest (0.14) at +0.90 eV."]}, "run_times": {"this_property": ["Our DFT code, r²SCAN single point with density of states (10 atoms, 10×10×10 k-mesh, 18×18×18 k-mesh for the density of states): 33 s on 16 vCPUs (AMD EPYC)."]}}